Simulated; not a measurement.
{"formula": "Nb3Au2", "space_group": "I4/mmm", "property": "surface energy and work function", "of": {"face": "(1 0 3)", "termination": "half a plane of Nb, with Nb at 0.57 Å and Au at 1.14 Å beneath it as cut"}, "method": {"name": "r²SCAN on a slab", "program": "dft", "known_error": "In our r²SCAN tests, work functions were 0.2 eV too low on average and up to 0.7 (37 faces of 16 crystals), and five elements' mean surface energies within 21% of measurement; compounds' are untested."}, "notes": ["The surface stress is rough: in our test on one face of a metal, it went from 0.8 to 1.9 N/m with the mesh and the thickness.", "The cut leaves half of one plane on each side, and a face that ends in a whole plane can have very different values.", "The cut breaks 22.4 Nb–Au (2.84 to 3.06 Å), 22.4 Nb–Nb (2.85 to 3.40 Å) and 6.4 Au–Au (2.86 Å) bonds per nm², for the two new faces together.", "The slab is bare and stoichiometric. A learned potential (PET-OMat) chose its cut and starting positions, from which r²SCAN relaxed it. A reconstruction may have been missed, and no other thickness was tried.", "The values leave out spin–orbit coupling."], "structure": {"cell": {"a": 3.403, "c": 15.275}, "sites": [["Nb", "2a", 0, 0, 0], ["Nb", "4e", 0, 0, 0.3999], ["Au", "4e", 0, 0, 0.1995]], "relaxed_in": "r²SCAN", "starting_structure": "a measured one from the Crystallography Open Database", "slab": {"atoms": 60, "thickness_A": 17.0, "surface_cell": {"a": 3.4, "b": 18.37, "gamma": 90.0}}}, "values": {"surface_energy_J_per_m2": 2.08, "work_function_eV": 3.86, "tensile_surface_stress_averaged_over_directions_N_per_m": 2.0, "outer_atoms_move_out_from_slab_middle_A": {"Nb": -0.26}}, "ground_state": {"method": "r²SCAN", "program": "dft", "energy_above_hull_meV_per_atom": 0, "magnetic_order": "none"}, "notes_on_the_results": {"notes": ["Another cut of this face gives 2.1 J/m², as the mean of its two sides."]}, "run_times": {"this_property": ["The learned potential PET-OMat, first guess at the structure, which DFT may not use (5 atoms): 10 s on 4 vCPUs (AMD EPYC).", "The learned potential PET-OMat, screening and relaxations of candidate slabs, 3 runs (at most 112 atoms): from 32 s (1 face) to 90 s (14 faces) on 16 vCPUs (AMD EPYC), summing to 2.8 min.", "r²SCAN relaxation in a fixed cell, 6 runs (cell with vacuum): from 16 s (10 atoms, 121 k-points, 3 steps) to 11 min (30 atoms, 44 k-points, 5 steps) on 16 vCPUs, summing to 43 min.", "r²SCAN single point, 4 runs: from 35 s (10 atoms, 256 k-points, cell with vacuum) to 1.8 min (5 atoms, 2,208 k-points) on 4 vCPUs (Intel Xeon), summing to 5.1 min.", "r²SCAN single point, 7 runs: from 25 s (10 atoms, 1,280 k-points) to 8.3 min (60 atoms, 48 k-points, cell with vacuum) on 16 vCPUs, summing to 24 min.", "Together these used 19 vCPU-hours.", "These runs were for 6 cuts of its faces together."]}}